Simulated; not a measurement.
{"formula": "TbMgInCl6", "space_group": "P-31c", "property": "effective masses", "method": {"name": "r²SCAN+rVV10 without spin–orbit coupling or phonons, as the bare bands' conductivity masses, averaged over each edge's carriers at 300 K", "program": "Our DFT code and BoltzTraP2 26.3.1", "known_error": "We have no test with 4f electrons in the core, and in our tests against HSE06 with spin–orbit coupling, r²SCAN's mean masses were 8% off for the electrons of 12 semiconductors and 13% off for the holes of nine, which were mostly too light."}, "notes": ["A carrier's mass is the harmonic mean over directions.", "The distance to the next band is the least at one k-point, among the states within 0.1 eV of the edge.", "Spin–orbit coupling on its heavy atoms can change the masses markedly.", "Real 4f levels, which are left out, can lie within the gap, and then take the place of a band edge.", "The remaining notes are on the crystal's structure and ground state.", "Tb is calculated as trivalent, with its 4f electrons held in the core, so their moment and levels are left out. Its PAW file is pslibrary's, regenerated with an added f projector that was set by agreement with VASP.", "The gap in r²SCAN+rVV10 is usually too narrow, but the 4f levels that are left out, above all Pr's and Tb's, can really lie inside a wide gap, and make the real one narrower still."], "structure": {"cell": {"a": 6.733, "c": 13.316}, "sites": [["Tb", "2c", "1/3", "2/3", 0.25], ["Mg", "2d", "2/3", "1/3", 0.25], ["In", "2b", 0, 0, 0], ["Cl", "12i", 0.0157, 0.383, 0.6394]], "relaxed_in": "r²SCAN+rVV10", "starting_structure": "a calculated one from the Alexandria database"}, "values": {"electron_mass_mₑ": 2.4, "electron_masses_by_direction_mₑ": {"in the ab plane": 2.4, "along c": 2.4}, "electron_density_of_states_mass_mₑ": 5.3, "effective_density_of_conduction_states_at_300_K_per_cm3": 3e+20, "conduction_bottom_at": "Γ", "distance_to_the_next_conduction_band_eV": 0.0, "hole_mass_mₑ": 1.0, "hole_masses_by_direction_mₑ": {"in the ab plane": 1.3, "along c": 0.7}, "hole_density_of_states_mass_mₑ": 1.0, "effective_density_of_valence_states_at_300_K_per_cm3": 2.5e+19, "valence_top_at": "Γ", "distance_to_the_next_valence_band_eV": 0.46}, "ground_state": {"method": "r²SCAN+rVV10", "program": "our DFT code", "energy_above_hull_meV_per_atom": 42, "magnetic_order_without_4f_moments": "none"}, "run_times": {"this_property": ["Our DFT code, r²SCAN+rVV10 single point with band energies, 6 runs (18 atoms, 32 k-points): from 8 s (bands at 12 k-points) to 53 s (bands at 320 k-points) on 16 vCPUs (Intel Xeon), summing to 2.7 min.", "BoltzTraP2, band interpolation and Boltzmann transport (18 atoms, 8 bands, 221 irreducible k-points): 30 s on 4 vCPUs (AMD EPYC).", "Together these used 45 vCPU-minutes."]}}